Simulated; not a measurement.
{"formula": "Sr2SmCu2TaO8", "space_group": "P4/mmm", "property": "magnetic ordering temperature, exchange couplings and magnons", "method": {"name": "r²SCAN linear response, with a classical Monte Carlo", "program": "Our DFT code and UppASD 6.0.2"}, "notes": ["The spins are turned slightly, with all the electrons free to relax, and the energy is mapped on E = −Σ J e·e over pairs of unit vectors, so a positive J favours parallel spins.", "The magnons are from linear spin-wave theory without anisotropy.", "The response leaves out the U with which the crystal was relaxed.", "The Curie–Weiss temperature is much rougher than an ordering temperature, and can have the wrong sign where couplings compete.", "A coupling's neighbours are the number of such pairs that an atom of its first site has, on average.", "With the same couplings, quantum spins S would have mean-field and Curie–Weiss temperatures (S + 1)/S times as large as these classical ones.", "The values leave out spin–orbit coupling.", "The remaining notes are on the crystal's structure and ground state.", "A real form can lie above another if it is made at high pressure or temperature. DFT can also misrank two forms, as r²SCAN puts rutile above anatase, and hcp Co above bcc.", "Sm is calculated as trivalent, with its 4f electrons held in the core, so their moment and levels are left out. Its PAW file is pslibrary's, regenerated with an added f projector that was set by agreement with VASP.", "Sm's empty 4f level may really lie below the conduction band, and narrow the gap.", "VASP's runs for spin–orbit coupling didn't start from the ground state's filling of the orbitals, and with a U they may have ended in others.", "In our tests on ten oxides and oxychlorides of divalent Cu, the gap in r²SCAN with a U missed measured ones by 0.4 eV on average, and was from 1.0 too narrow to 0.4 too wide.", "The ground state's values with spin–orbit coupling are our DFT code's without it, plus the changes that VASP finds in r²SCAN+U, since our DFT code can't add it with our PAW files that hold 4f electrons in the core.", "r²SCAN+U can choose the wrong magnetic order, or give one to a crystal that really has none."], "caution": "Some of these results are doubtful; see the notes after them.", "structure": {"cell": {"a": 3.91, "c": 11.632}, "sites": [["Sr", "2g", 0, 0, 0.2995], ["Sm", "1a", 0, 0, 0], ["Cu", "2h", 0.5, 0.5, 0.143], ["Ta", "1d", 0.5, 0.5, 0.5], ["O", "2e", 0, 0.5, 0.5], ["O", "2h", 0.5, 0.5, 0.3314], ["O", "4i", 0, 0.5, 0.1283]], "relaxed_in": "r²SCAN+U (U = 3 eV on Cu)", "starting_structure": "a calculated one from the Materials Project"}, "values": {"neel_temperature_without_4f_moments_K": 252, "mean_field_temperature_without_4f_moments_K": 418, "curie_weiss_temperature_without_4f_moments_K": -315, "model_keeps_the_order": true, "magnon_bandwidth_meV": 416, "fastest_magnon_speed_km_per_s": 140, "slowest_magnon_speed_km_per_s": 13, "mean_spins_with_what_they_induce_μB": {"Cu": 0.66}, "chief_couplings": [{"pair": "Cu–Cu", "distance_Å": 3.33, "neighbours": 1, "spins": "opposed", "J_meV": -2.8}, {"pair": "Cu–Cu", "distance_Å": 3.91, "neighbours": 4, "spins": "opposed", "J_meV": -20.5}, {"pair": "Cu–Cu", "distance_Å": 5.13, "neighbours": 4, "spins": "parallel", "J_meV": 0.7}, {"pair": "Cu–Cu", "distance_Å": 5.53, "neighbours": 4, "spins": "parallel", "J_meV": 5.0}, {"pair": "Cu–Cu", "distance_Å": 7.82, "neighbours": 4, "spins": "parallel", "J_meV": -2.8}, {"pair": "Cu–Cu", "distance_Å": 8.74, "neighbours": 8, "spins": "opposed", "J_meV": -1.1}, {"pair": "Cu–Cu", "distance_Å": 9.18, "neighbours": 4, "spins": "parallel", "J_meV": 0.03}]}, "ground_state": {"method": "r²SCAN+U", "program": "our DFT code", "energy_above_hull_meV_per_atom": 19, "magnetic_order_without_4f_moments": "antiferromagnetic"}, "notes_on_the_results": {"notes": ["In this calculation it is an insulator. The 4f spins of Sm are left out, since those electrons are held in the core. So these results are for the other spins alone. In the real crystal the 4f spins couple to those, which can change the order, its temperature and its magnons, most where the other spins' own couplings are weak.", "All of one atom's couplings add up to: Cu +108 meV. In such a sum each counts as positive where it favours this order. The model fades them out between 7 and 14 Å, and each sum is of the faded ones, though the chief couplings are given whole. In the model, parallel spins lie 95 meV per spin above this order, with the structure held.", "In the model this order is stable against every small turn, so no spiral, canting or other order lies lower.", "In one direction its order has next to no stiffness, since its layers or chains are hardly coupled or since couplings cancel, and a lone layer or chain of such spins never quite orders. So the Monte Carlo's figure is only an estimate: the temperature at which the order spreads across the finite sample that was simulated, or across one of its layers. Whether and where the real crystal orders would depend on its anisotropy and on quantum fluctuations, which are left out.", "The response is on a k-mesh of 72 points, with a smearing of 0.05 eV.", "On Cu, r²SCAN's magnons are probably too high, as Sr₂CuO₂Cl₂'s are by nearly half.", "The remaining notes are on the crystal's structure and ground state.", "The crystal lies 19 meV per atom above another structure of this formula, one from the Materials Project in space group I4/mcm."]}, "run_times": {"this_property": ["Our DFT code, r²SCAN single point (28 atoms, 75 k-points, spin-polarised, light settings): 14 s on 16 vCPUs (AMD EPYC).", "Our DFT code, r²SCAN single point with exchange couplings (28 atoms, 72 k-points, spin-polarised): 4.4 min on 16 vCPUs (Intel Xeon).", "UppASD, classical Heisenberg Monte Carlo temperature scan with the model's ground state and spin waves (4 spins and 232 couplings per cell, supercells of some thousands of spins): 4.1 min on 2 vCPUs (AMD EPYC).", "Together these used 82 vCPU-minutes."]}}